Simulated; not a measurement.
{"formula": "Cs2U2O7", "space_group": "C2/m", "property": "electronic permittivity and Born charges", "method": {"name": "HSE06 perturbation theory, with the ions held, on the structure from r²SCAN", "program": "dft", "known_error": "In our tests of HSE06 on 19 crystals without moments, the electronic permittivity was typically 2% from the measured one, and at worst 35% too low, but no tested crystal had Pa or a heavier actinide."}, "notes": ["The indices and the reflectance, at normal incidence, hold well below the gap and above the vibrations, and the polarisability is by Clausius and Mossotti's relation. A single permittivity is a mean over directions, and the single index and the reflectance follow from the mean electronic permittivity. The principal indices are listed lowest first, and the birefringence is their spread.", "Tensors have x along a and y in the plane of a and b, and a Born tensor is that of the atom at its site's listed position, with a row for each direction of the field. An element's sites are numbered in the structure's order.", "The structure's stability wasn't tested in HSE06.", "The values leave out spin–orbit coupling.", "The remaining notes are on the crystal's structure and ground state.", "Where empty 5f levels set the gap, that in r²SCAN can be far narrower than a hybrid functional's, and we haven't tested it against measurement.", "With spin–orbit coupling a gap in r²SCAN is usually too narrow, so it needn't be nearer the real one than the gap without."], "values": {"electronic_permittivity": 3.35, "refractive_index": 1.83, "principal_refractive_indices": [1.769, 1.814, 1.907], "birefringence": 0.139, "reflectance_below_the_gap": 0.086, "electronic_polarisability_Å3_per_formula_unit": 23.0, "electronic_permittivity_tensor": [[3.64, 0, -0.01], [0, 3.29, 0], [-0.01, 0, 3.13]], "born_charges_e": [{"site": "Cs", "mean": 1.43, "tensor": [[1.28, 0, 0.02], [0, 1.33, 0], [0.01, 0, 1.67]]}, {"site": "U", "mean": 5.92, "tensor": [[6.83, 0, -0.02], [0, 5.5, 0], [-0.01, 0, 5.45]]}, {"site": "O1", "mean": -2.75, "tensor": [[-6.33, 0, 0.15], [0, -1.08, 0], [0.06, 0, -0.84]]}, {"site": "O2", "mean": -1.65, "tensor": [[-0.91, 0, -0.1], [0, -0.96, 0], [-0.1, 0, -3.07]]}, {"site": "O3", "mean": -1.67, "tensor": [[-1.04, 0, 0.1], [0, -0.91, 0], [0.09, 0, -3.06]]}, {"site": "O4", "mean": -2.66, "tensor": [[-2.99, 0, -0.07], [0, -4.42, 0], [-0.03, 0, -0.56]]}]}, "structure": {"cell": {"a": 14.574, "b": 4.338, "c": 7.552, "beta": 113.6}, "sites": [["Cs", "4i", 0.3977, 0, 0.5846], ["U", "4i", 0.1473, 0, 0.9917], ["O", "2a", 0, 0, 0], ["O", "4i", 0.089, 0, 0.7241], ["O", "4i", 0.1997, 0, 0.2591], ["O", "4i", 0.3094, 0, 0.0044]], "relaxed_in": "r²SCAN", "starting_structure": "a calculated one from the Materials Project"}, "ground_state": {"method": "r²SCAN", "program": "dft", "energy_above_hull_meV_per_atom": 7, "magnetic_order": "none"}, "notes_on_the_results": {"notes": ["The remaining notes are on the crystal's structure and ground state.", "The crystal lies 7 meV per atom above another structure of this formula, one built by analogy with a form of Ba₂U₂O₇, in space group Imma."]}, "run_times": {"this_property": ["HSE06 single point (11 atoms, 24 k-points): 52 s on 16 vCPUs (AMD EPYC).", "HSE06 DFPT permittivity and Born charges with their ground state (11 atoms, 24 k-points): 7.0 min on 16 vCPUs (AMD EPYC).", "Together these used 2.1 vCPU-hours."]}}